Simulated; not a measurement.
{"formula": "TiAu4", "space_group": "I4/m", "property": "phonon spectrum", "method": {"name": "harmonic phonons by finite displacements in r²SCAN", "program": "The DFT code for the forces and phonopy 4.13 for the interpolation, with our own scripts for the force constants and sums", "known_error": "In our tests on crystals that r²SCAN makes magnetic metals, the highest optical frequency at Γ, without any longitudinal shift, was typically 4% from the measured one and at worst 19% (12 crystals), but it gave a stable ferromagnet (hcp Co) a large imaginary mode in two programs."}, "notes": ["The force constants are from frozen waves at 4 distinct wavevectors, on a superlattice that is at least 8 Å across.", "The electrons are smeared by 0.15 eV, which weakens any anomaly that comes from the Fermi surface.", "On a superlattice under 10 Å across the displacements may be off by 5% or more, since it has few of the long waves on which they rest.", "The sums over the modes are given whether or not the crystal survives to each temperature, and leave out anharmonicity, thermal expansion, the electrons' part and the spins' part.", "The k-points can move a metal's low modes far: in our tests a denser mesh raised one by half in one metal, and made a large imaginary one real in another.", "The spectrum is that of this magnetic state, and weak moments that the real metal lacks could hide an instability.", "An instability that the Fermi surface causes between the calculated wavevectors could be missed, as could a weak one to a uniform strain.", "The Debye temperature is that of a Debye spectrum with the same mean frequency, and can lie far from the usual one, which rests on the sound waves.", "The dispersion's lines are in the reciprocal axes of the conventional cell, and run from Γ up to the wave that doubles the primitive cell. A point with * is interpolated, which is least sure for the lowest branches, and can make a real mode imaginary. On a superlattice under 10 Å across, a low mode with * can be off by half or more, as one was in our test of HfVGe.", "Wavevectors q are in the reciprocal axes of the conventional cell.", "The values leave out spin–orbit coupling."], "caution": "The crystal's structure or ground state is in some doubt; see the notes after the results.", "structure": {"cell": {"a": 6.511, "c": 4.008}, "sites": [["Ti", "2a", 0, 0, 0], ["Au", "8h", 0.2061, 0.3949, 0]], "relaxed_in": "r²SCAN", "starting_structure": "a calculated one from the Materials Project"}, "values": {"has_imaginary_modes": false, "highest_frequency_cm-1": 221, "optical_frequencies_at_gamma_cm-1": [67, 93, 96, 107, 107, 117, 117, 126, 148, 191, 191, 205], "frequencies_at_zone_boundary_cm-1": {"q = (1/2, 1/2, 0)": [51, 54, 59, 62, 82, 89, 93, 105, 112, 128, 136, 140, 194, 202, 214], "q = (0, 0, 1)": [53, 69, 70, 70, 74, 74, 91, 121, 124, 124, 127, 133, 206, 212, 212], "q = (1/2, 0, 1/2)": [56, 60, 67, 69, 77, 79, 95, 103, 106, 133, 141, 143, 191, 195, 221]}, "dispersion_cm-1": {"(ζ, 0, 0)": {"ζ = 0": [0, 0, 0, 67, 93, 96, 107, 107, 117, 117, 126, 148, 191, 191, 205], "ζ = 1/4*": [20, 24, 44, 67, 87, 87, 104, 111, 114, 122, 129, 146, 194, 195, 204], "ζ = 1/2*": [37, 46, 66, 76, 78, 82, 95, 107, 116, 129, 130, 141, 201, 204, 204], "ζ = 3/4*": [49, 62, 66, 72, 74, 82, 97, 108, 120, 127, 132, 135, 205, 208, 210], "ζ = 1": [53, 69, 70, 70, 74, 74, 91, 121, 124, 124, 127, 133, 206, 212, 212]}, "(ζ, ζ, 0)": {"ζ = 0": [0, 0, 0, 67, 93, 96, 107, 107, 117, 117, 126, 148, 191, 191, 205], "ζ = 1/8*": [14, 17, 31, 67, 89, 91, 105, 110, 116, 119, 127, 147, 191, 194, 204], "ζ = 1/4*": [28, 33, 59, 67, 81, 84, 100, 113, 115, 124, 130, 145, 192, 202, 203], "ζ = 3/8*": [41, 48, 62, 72, 79, 82, 94, 110, 113, 127, 134, 142, 193, 202, 210], "ζ = 1/2": [51, 54, 59, 62, 82, 89, 93, 105, 112, 128, 136, 140, 194, 202, 214]}, "(0, 0, ζ)": {"ζ = 0": [0, 0, 0, 67, 93, 96, 107, 107, 117, 117, 126, 148, 191, 191, 205], "ζ = 1/4*": [35, 35, 61, 65, 92, 92, 93, 95, 116, 126, 126, 151, 190, 190, 211], "ζ = 1/2*": [63, 63, 63, 77, 77, 83, 84, 96, 119, 127, 127, 154, 194, 194, 218], "ζ = 3/4*": [65, 68, 68, 70, 77, 77, 79, 106, 125, 125, 135, 141, 205, 205, 213], "ζ = 1": [53, 69, 70, 70, 74, 74, 91, 121, 124, 124, 127, 133, 206, 212, 212]}}, "density_of_states": {"bin_width_cm-1": 20, "percent_of_modes": [0, 2, 9, 20, 15, 13, 14, 6, 0, 9, 11, 0]}, "mean_frequency_cm-1": 115, "mean_frequency_by_element_cm-1": {"Ti": 194, "Au": 95}, "debye_temperature_of_the_mean_frequency_K": 220, "widest_gap_cm-1": 36, "branch_groups": [{"branches": 12, "range_cm-1": [0, 154], "kinetic_energy_percent": {"Au": 98}}, {"branches": 3, "range_cm-1": [190, 221], "kinetic_energy_percent": {"Ti": 91}}], "zero_point_energy_meV_per_atom": 21.4, "vibrational_free_energy_meV_per_atom": {"50 K": 20, "100 K": 14, "200 K": -14, "298 K": -53, "600 K": -216, "1000 K": -493}, "vibrational_entropy_J_per_K_mol_atoms": {"50 K": 7.0, "100 K": 18.2, "200 K": 33.3, "298 K": 42.8, "600 K": 59.9, "1000 K": 72.6}, "isochoric_heat_capacity_J_per_K_mol_atoms": {"50 K": 12.0, "100 K": 19.6, "200 K": 23.3, "298 K": 24.2, "600 K": 24.8, "1000 K": 24.9}, "isochoric_specific_heat_at_298_K_J_per_g_K": 0.145, "mean_on_site_force_constant_N_per_m": {"Ti": 109, "Au": 119}, "rms_displacement_along_one_axis_at_298_K_Å": {"Ti": 0.08, "Au": 0.084}, "rms_displacement_along_one_axis_at_0_K_Å": {"Ti": 0.044, "Au": 0.033}, "rms_displacement_by_axis_at_298_K_Å": {"Ti": {"c": 0.077, "perpendicular to c": 0.081}, "Au": {"c": 0.083, "perpendicular to c": 0.085}}}, "ground_state": {"method": "r²SCAN", "program": "dft", "energy_above_hull_meV_per_atom": 0, "magnetic_order": "antiferromagnetic"}, "notes_on_the_results": {"notes": ["The zone's boundary is listed only where a wave doubles the cell. The softest mode there has 100% of its kinetic energy on Au, and moves the atoms mostly perpendicular to c. Au moves furthest.", "The forces are those of its calculated antiferromagnetic order at 0 K.", "The remaining notes are on the crystal's structure and ground state.", "Learned potentials relaxed some other structures of this formula and put them higher, and DFT didn't calculate them, so one may still be lower.", "Only some starts reach its moments, and DFT often gives such a metal moments that the real one lacks, so this one's may not be real."]}, "run_times": {"this_property": ["r²SCAN single point, 25 runs (spin-polarised): from 13 s (10 atoms, 512 k-points) to 8.2 min (20 atoms, 256 k-points) on 16 vCPUs, summing to 79 min.", "phonopy, phonon spectrum and thermal properties from given force constants (5 atoms): 2 s on 4 vCPUs (AMD EPYC).", "phonopy, phonon density of states from given force constants (5 atoms): 1 s on 4 vCPUs (AMD EPYC).", "phonopy, phonon dispersion from given force constants (5 atoms): 1 s on 4 vCPUs (AMD EPYC).", "Together these used 21 vCPU-hours."]}}